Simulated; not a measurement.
{"material": "amorphous Al₈₀P₂₀ oxide", "nominal_atomic_percent": {"Al": 29.63, "O": 62.96, "P": 7.41}, "how_its_cells_were_made": "The learned potential PET-MAD-S 1.6 cooled 6 melts of about 99 atoms (starting temperature 3200 to 3600 K) at 70 to 79 K/ps, with its pressure corrected to DFT's, to 45% of their starting temperature, and then to 300 K in a few ps. VASP, in r²SCAN+rVV10 without spin, then relaxed each glass's atoms and volume at 0 K. Springs kept the hot anions from pairing. So fast a quench leaves more disorder than a real glass has, and the composition may really crystallise or unmix.", "cell": "Number 4 of 6. One cell's values scatter about the glass's.", "atoms_in_the_cell": {"Al": 29, "O": 61, "P": 7}, "structure": {"method": "A learned potential's quench, last relaxed in r²SCAN+rVV10 by our DFT code.", "cubic_cell_side_angstrom": 10.544, "positions_angstrom": {"Al": [[9.41, 9.94, 1.44], [3.28, 2.18, 10.48], [7.44, 6.58, 4.89], [6.88, 3.79, 4.12], [2.35, 3.39, 3.72], [1.57, 8.23, 1.18], [5.49, 9.15, 7.83], [10.23, 4.34, 8.86], [3.17, 5.72, 1.58], [8.96, 7.76, 6.86], [4.26, 6.53, 8.02], [2.13, 0.15, 4.75], [7.9, 5.43, 2.08], [2.1, 1.08, 7.98], [5.19, 5.71, 3.22], [9.77, 7.81, 3.22], [7.12, 5.58, 8.14], [7.89, 3.3, 9.28], [0.89, 1.89, 2.2], [8.97, 2.65, 1.07], [4.41, 1.13, 6.11], [4.28, 4.08, 5.97], [9.85, 4.61, 3.59], [2.62, 7.5, 4.05], [5.89, 3.14, 1.11], [6.11, 6.65, 0.19], [7.45, 9.26, 3.92], [4.74, 8.47, 5.26], [4.68, 3.4, 8.49]], "O": [[7.34, 5.46, 0.45], [2.31, 7.1, 2.3], [6.76, 2.06, 4.12], [1.96, 1.44, 3.54], [3.43, 4.55, 2.83], [9.53, 6.15, 2.6], [4.93, 2.6, 6.83], [0.74, 7.55, 4.27], [4.64, 3.34, 10.41], [2.9, 9.19, 0.63], [3.05, 2.39, 8.71], [8.87, 9.78, 10.31], [0.35, 0.97, 8.21], [8.51, 1.94, 8.23], [7.36, 2.55, 0.31], [7.06, 9.55, 8.52], [4.73, 7.78, 6.93], [1.88, 2.14, 0.85], [2.83, 3.52, 5.32], [4.17, 0.65, 10.47], [2.87, 7.0, 8.93], [9.32, 9.54, 6.76], [0.02, 7.01, 6.71], [9.7, 3.33, 10.19], [4.61, 9.03, 9.36], [8.24, 4.78, 4.61], [9.67, 1.43, 6.1], [2.65, 0.82, 6.33], [6.19, 10.33, 3.21], [0.68, 3.51, 3.03], [4.12, 4.87, 7.55], [2.47, 10.2, 8.92], [0.91, 7.3, 10.4], [2.37, 5.27, 0.12], [6.41, 3.91, 8.51], [3.1, 9.18, 4.59], [5.14, 10.16, 6.46], [4.33, 7.04, 4.11], [6.87, 6.45, 3.18], [8.82, 7.74, 4.8], [0.43, 10.2, 4.96], [8.73, 7.79, 8.71], [0.27, 8.98, 2.01], [0.95, 5.46, 8.7], [5.77, 6.46, 8.99], [7.55, 6.55, 6.71], [6.45, 8.29, 4.96], [5.25, 1.8, 2.09], [9.82, 1.17, 1.7], [0.29, 5.19, 4.99], [7.05, 8.16, 0.09], [8.62, 4.85, 8.56], [8.47, 8.92, 2.52], [4.82, 6.3, 1.37], [8.5, 10.52, 4.6], [4.46, 1.19, 4.35], [8.74, 3.78, 2.37], [5.54, 4.72, 4.89], [10.53, 3.28, 7.47], [2.3, 6.55, 5.67], [6.2, 4.22, 2.49]], "P": [[9.62, 10.46, 5.6], [5.68, 1.19, 3.42], [1.76, 6.27, 9.66], [7.93, 8.8, 9.55], [9.88, 1.91, 7.59], [3.53, 9.9, 9.99], [0.79, 6.52, 5.5]]}}, "density": {"method": "The volume that VASP's r²SCAN+rVV10 gave after the learned potential's quench.", "known_error": "It was 4% from the measured density (root mean square) in 45 oxide glasses and dense films.", "g_per_cm3": 2.8}, "thermal_conductivity": {"method": "Calculated by the harmonic theory of Allen and Feldman, in r²SCAN+rVV10 without spin, by our plane-wave PAW DFT code. That relaxed the cell's atoms again at its volume, to 0.003 eV/Å, and found its force constants by perturbation theory, at 500 eV and Γ. They were interpolated to 4×4×4 wavevectors, with the long-ranged forces of the Born charges. A mode's diffusivity sums its couplings to the others by the heat flux, and we gave that sum's delta function a Gaussian's standard deviation of 1.6 meV, which is four spacings of the lower half of the modes. The modes have Bose–Einstein statistics, and the structure is frozen at every temperature. Anharmonicity, the long free paths of sound waves, any electrons' heat and a film's interfaces are left out.", "known_error": "It usually reads low, and it failed its check on films. For about 55 bulk oxide glasses at room temperature, it gave a median 0.8 of the measured value, and 0.65 to 1.1 for eight in ten. About a quarter of those were measured as diffusivities, which we multiplied by our own heat capacities. For 19 oxide and nitride films the median was 0.8 too, but that range was 0.5 to 1.6, and it predicted the changes between one laboratory's films no better than assuming none. In–Zn and In–Ga–Zn oxides read 0.45 to 0.75, and no oxide of Hf or Zr could be checked. Other temperatures are nearly unchecked, and the cold values can be much lower still, as Si₃N₄'s was at 100 K.", "at_300_k_w_per_m_k": 1.08, "along_x_y_and_z_at_300_k_w_per_m_k": [1.12, 1.02, 1.1], "by_temperature_w_per_m_k": {"100 K": 0.456, "150 K": 0.684, "200 K": 0.858, "250 K": 0.986, "300 K": 1.08, "400 K": 1.2, "500 K": 1.28, "600 K": 1.32}}, "dielectric_response": {"method": "Perturbation theory in r²SCAN+rVV10 by our DFT code, on a shifted 2×2×2 mesh, with the ions' part from the harmonic modes at Γ. One soft mode can dominate that part in a cell.", "known_error": "These weren't themselves checked against measurements. In 356 oxide cells both constants were a median 2% above those of a method in VASP, whose static constant erred by about 25% against measured oxides. That one was 1.6 to 1.8 times too high for five of nine films with much La or Zr, and only 0.4 to 0.6 of the four highest measured constants, those of Nb₂O₅, SrTa₂O₆, LaLuO₃ and a bismuth borate.", "electronic_dielectric_constant": 2.53, "static_dielectric_constant": 6.08, "mean_born_charges_e": {"Al": 2.72, "O": -1.69, "P": 3.47}}, "run_times": ["r²SCAN+rVV10 relaxation, perturbation theory with a field and Allen–Feldman sums in our DFT code (97 atoms): 329 s on 16 vCPUs (AMD EPYC)."]}